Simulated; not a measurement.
{"formula": "BaNiS2", "space_group": "P4/nmm", "property": "magnetic moments under pressure", "method": {"name": "r²SCAN, from cells of slightly less and more volume with the shape and atoms relaxed, at 0 K", "program": "dft", "known_error": "In our tests of r²SCAN on three strongly magnetic metals, the net moment's fall with pressure was within 12% of the measured one in two of them, but three times too small in YFe₂, and in 29 crystals whose d ln m/d ln V was 1 or more, another meta-GGA found no magnetic order in half, and typically differed by a factor of two in the rest."}, "notes": ["The remaining notes are on the crystal's structure and ground state.", "Without a U, r²SCAN can turn an insulating sulfide or selenide with moments into a metal, as r²SCAN did GaV₄S₈ in our tests, though most such metals had no gap in HSE06 either.", "r²SCAN can give a metal moments that are too large, or that the real one lacks, and can choose the wrong order."], "caution": "Some of these results are doubtful; see the notes after them.", "values": {"log_moment_slope_with_log_volume": null, "hydrostatic_bulk_modulus_GPa": null}, "structure": {"origin_choice": 2, "cell": {"a": 4.489, "c": 8.887}, "sites": [["Ba", "2c", 0.25, 0.25, 0.3044], ["Ni", "2c", 0.25, 0.25, 0.9168], ["S", "2a", 0.75, 0.25, 0], ["S", "2c", 0.25, 0.25, 0.6579]], "relaxed_in": "r²SCAN", "starting_structure": "a measured one from the Crystallography Open Database"}, "ground_state": {"method": "r²SCAN", "program": "dft", "energy_above_hull_meV_per_atom": 22, "magnetic_order": "antiferromagnetic"}, "notes_on_the_results": {"notes": ["Under pressure the cell's shape doesn't follow smoothly, so the numbers that follow may be far off, and don't count as results. With 2% less and more volume (steps of 0.02 in ln V), and the shape and atoms relaxed, in the same magnetic order, the pressure changes by +0.95 and −0.75 GPa, which is a bulk modulus of 42.4 GPa. Each 1% of volume changes a by 0.38% and c by 0.25%. The integral of the spin density's size, which is 0.34 μB per atom, changes by −6.21% when squeezed and by +7.23% when stretched, so d ln m/d ln V is 3.36.", "The remaining notes are on the crystal's structure and ground state.", "In its magnetic order, a distortion strains the crystal by up to 0.3%, which is averaged out in the structure that is given."]}, "run_times": {"this_property": ["r²SCAN relaxation in a fixed cell, 8 runs (16 atoms, 240 k-points, spin-polarised): from 16 s (2 steps) to 50 s (4 steps) on 16 vCPUs (AMD EPYC), summing to 4.3 min."]}}